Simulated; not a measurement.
{"formula": "ZrFeIrAl", "space_group": "F-43m", "property": "second-order optical susceptibility", "method": {"name": "r²SCAN perturbation theory to third order, for the electrons at low frequency with the ions held", "program": "The DFT code, with our own scripts for the figures over directions", "known_error": "The error of these figures isn't known, since our tests against measurement counted no such run."}, "notes": ["The response has local fields but no excitons, and keeps r²SCAN's own gap, which is about 0.6 eV on its k-mesh, though a mesh can miss the band edges.", "A direction in square brackets is a lattice vector's.", "The values leave out spin–orbit coupling.", "The remaining notes are on the crystal's structure and ground state.", "r²SCAN puts the magnetic metals Cr, Fe and Co too low in energy beside many of their compounds, so one that has been made can seem unstable, most of all where that element is among its competing phases.", "In an intermetallic compound, boride, carbide or silicide of a transition metal, the gap in r²SCAN can be too wide as well as too narrow."], "caution": "Some of these results are doubtful; see the notes after them.", "values": {"powder_d_pm_per_V": null, "largest_d_with_pump_and_harmonic_polarised_alike_pm_per_V": null}, "structure": {"cell": {"a": 6.183}, "sites": [["Zr", "4a", 0, 0, 0], ["Fe", "4c", 0.25, 0.25, 0.25], ["Ir", "4d", 0.75, 0.75, 0.75], ["Al", "4b", 0.5, 0.5, 0.5]], "relaxed_in": "r²SCAN", "starting_structure": "a calculated one from the Open Quantum Materials Database"}, "ground_state": {"method": "r²SCAN", "program": "dft", "energy_above_hull_meV_per_atom": 122, "magnetic_order": "none"}, "notes_on_the_results": {"notes": ["This run failed a check, so its figures are only in these notes, as calculated, and aren't given as values. In r²SCAN the least direct gap is only 0.61 eV, under our limit of 0.7 eV, below which a response of third order depends strongly on the gap, and may not be converged.", "d = χ⁽²⁾/2 in pm/V, with x, y and z along a, b and c: d₁₄ = −36.8, and symmetry gives the rest.", "Kurtz and Perry's root mean square over orientations, as for a powder, is 31.1 pm/V. With the pump and its harmonic polarised alike, d reaches 42.5 pm/V, along [111].", "The electrons' refractive index at low frequency is 5.558. Miller's ratio, the powder's d over the cube of the mean susceptibility of 29.9, is 0.001 pm/V."]}, "run_times": {"this_property": ["r²SCAN DFPT Raman tensors and χ⁽²⁾ with their ground state (4 atoms, 6×6×6 k-mesh, 16×16×16 k-mesh for the density and further k-points of its own for the field's response): 3.2 min on 16 vCPUs (Intel Xeon)."]}}